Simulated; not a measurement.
{"material": "amorphous SiO₂/largely crystalline HfO₂ with an oxide layer of 50% Lu and 50% Mo", "family": "dipole layers between amorphous silica and largely crystalline hafnia", "design": {"dopant": "Lu", "codopant": "Mo", "share": 50}, "added_cations_1e14_per_cm2": {"Lu": 3.63, "Mo": 3.63}, "method": "Learned potentials made this structure. NEP89 quenched the two films, and PET-MAD relaxed them, and then, with every mass set to 25 u, melted the middle of the stack at 5000 K, held it at 3200 K for 4.5 ps, cooled it to 1400 K in 9 ps and then to 100 K, and relaxed it. r²SCAN at 500 eV (PAW, Γ point, dipole correction) then relaxed it for up to 12 steps, towards 0.12 eV/Å. Atoms tagged 0 stayed where the potentials put them, and those tagged 2 moved as one body. The undoped stacks' and crystalline oxides' values were calculated beforehand in the DFT code, with the same PAW files. A threshold shift is the vacuum step of a blank, which is the same stack with a layer of HfO₂, less this stack's.", "check_against_measurements": "This method missed its check: for six elements, differences between mean shifts were 0.32 V off, where 0.25 was allowed and predicting no change gives 0.44. That supports a large change's direction, and not its size. The other quantities are unchecked. No measured shift was compared for Lu. No measured shift was compared for Mo.", "limits": "There is no silicon channel, gate metal or fixed charge, and the layer was put at the interface by hand. The potentials have no explicit long-range electrostatics. PET-MAD's energies favour large dipoles more than r²SCAN's do, so it probably exaggerates differences between layers. The slab's free faces can set its gap. The melt's height is fixed by an assumed volume for each oxide, which the added thickness mostly repeats.", "note": "This is one small glass. Its step scatters from glass to glass by 0.6 to 1.2 V, depending on the layer, so only the mean of many is a prediction. A state's shares are as the DFT code divides it among the atoms, and another division would give other shares.", "zero_of_the_shifts": "The blank only adds HfO₂ to HfO₂, which should shift nothing, yet its vacuum step lies 0.26 ± 0.05 V from that of the stack with no layer, for an unknown cause. So the zero of these shifts is unsure by about that much, and those from the blank were mostly more negative than the measured ones. This layer's mean shift is negative from the blank and positive from the stack with no layer, so the calculation doesn't show which way it moves a threshold.", "threshold_shift_of_all_cells_V": {"mean": -0.122, "standard_error": 0.081, "cells": 127, "mean_from_the_stack_with_no_layer": 0.147}, "r2SCAN": {"vacuum_step_hafnia_less_silica_eV": -1.661, "slab_gap_eV": 2.345, "highest_filled_state_shares": {"O": 0.92, "Si": 0.04, "Hf": 0.0, "Mo": 0.0, "Lu": 0.05}, "lowest_empty_state_shares": {"O": 0.38, "Si": 0.0, "Hf": 0.07, "Mo": 0.55, "Lu": 0.0}, "threshold_shift_V": 0.021, "largest_force_left_eV_per_angstrom": 0.1, "dopants": {"Lu": {"effective_coordination_number": 5.67, "oxygen_bond_angstrom": 2.255, "share_of_its_oxygens_on_Si": 0.38, "share_of_its_oxygens_on_Hf": 0.48}, "Mo": {"effective_coordination_number": 3.96, "oxygen_bond_angstrom": 1.78, "share_of_its_oxygens_on_Si": 0.06, "share_of_its_oxygens_on_Hf": 0.65}}, "Si_O_Si_bridges": 42, "oxygens_on_one_Si": 12, "O_O_bonds": 0}, "HSE06_on_that_structure": {"vacuum_step_hafnia_less_silica_eV": -1.785, "slab_gap_eV": 3.461}, "structure_from_the_learned_potentials": {"cell_angstrom": [10.5, 10.5, 30.0], "elements": "O O Si O Si O Si O O O O Si O Si O O Si O O O O O O Si O O O O Si O O O Si Si Si O O Si O O Si O Si O O Si Si O O Si O Si Si O Si Si O O O O O O O O O O O Si O O Si Si O O Hf Hf O O O Hf Hf O O O O Hf Hf O Hf O Hf Hf O O O O O O O Hf Hf O O O O O O O O O Hf Hf O O O Hf Hf O O Hf O Hf O O O O Hf O Hf Hf O Hf Hf O O O O O Hf O Hf O O O Mo Lu O O Lu O O O O Mo O O Mo O O O O O O O O O O Lu Mo Lu", "tags": "00001100111011010101000000110000100001011011001110101111010001100100101011122122111212212221211121221111211112211212122221222111222112221212122111111111111111111111111111", "positions_angstrom": [[2.664, 7.051, 7.501], [5.564, 3.476, 7.972], [6.219, 0.589, 7.002], [2.446, 10.055, 8.912], [5.315, 6.78, 10.953], [6.228, 1.383, 10.622], [6.163, 3.412, 6.472], [1.375, 8.033, 5.468], [9.628, 10.149, 12.434], [6.649, 6.518, 10.071], [9.946, 7.409, 12.416], [8.824, 4.387, 7.29], [5.488, 8.14, 11.781], [4.327, 3.971, 11.784], [7.292, 1.156, 8.114], [0.72, 5.35, 11.214], [5.41, 6.345, 5.978], [4.093, 6.997, 9.896], [6.736, 7.254, 5.669], [9.229, 6.75, 9.982], [0.376, 8.959, 7.719], [8.032, 5.595, 7.97], [9.531, 3.603, 8.53], [0.558, 3.048, 8.552], [3.46, 4.846, 8.55], [6.916, 9.828, 6.268], [4.917, 5.48, 11.939], [8.879, 1.577, 10.38], [0.179, 8.973, 6.121], [4.008, 6.889, 5.284], [3.392, 2.081, 8.572], [5.607, 4.732, 5.654], [1.181, 3.817, 11.452], [7.649, 8.38, 6.46], [3.836, 6.4, 8.428], [9.908, 4.815, 6.149], [5.872, 1.86, 6.005], [9.324, 0.065, 10.901], [5.21, 6.528, 7.577], [1.43, 8.045, 10.219], [4.611, 4.276, 16.273], [7.77, 8.082, 8.07], [5.742, 8.992, 13.156], [8.798, 4.97, 11.963], [9.162, 8.438, 5.822], [3.307, 0.58, 7.95], [7.898, 6.78, 9.062], [0.215, 10.182, 10.162], [0.25, 2.996, 12.48], [0.934, 4.253, 6.044], [1.064, 6.301, 16.448], [4.21, 3.451, 8.836], [7.493, 0.938, 9.714], [2.448, 0.068, 13.184], [1.11, 9.178, 9.155], [6.164, 1.563, 12.251], [0.987, 2.714, 5.422], [4.713, 3.514, 10.327], [1.383, 4.032, 7.573], [1.86, 5.415, 5.41], [4.829, 0.07, 7.698], [1.201, 3.042, 10.022], [7.965, 9.916, 10.212], [2.594, 0.757, 6.495], [7.766, 3.491, 6.49], [9.138, 10.18, 15.858], [0.278, 0.039, 5.614], [2.464, 6.873, 5.881], [0.938, 8.601, 14.239], [0.528, 1.597, 7.804], [9.777, 6.145, 11.408], [1.073, 1.298, 6.274], [6.79, 4.615, 20.123], [4.474, 3.249, 20.825], [5.948, 7.984, 19.406], [2.322, 8.828, 24.295], [0.852, 8.831, 22.902], [7.228, 9.592, 20.149], [8.822, 8.839, 22.694], [2.324, 1.826, 24.295], [2.927, 6.681, 17.729], [9.986, 6.973, 21.089], [2.231, 5.874, 13.83], [1.176, 0.079, 24.716], [7.98, 4.464, 17.012], [2.323, 5.324, 24.293], [10.24, 3.577, 23.18], [4.164, 1.095, 18.765], [7.577, 5.329, 24.279], [3.621, 7.076, 24.665], [4.986, 7.078, 23.189], [9.05, 8.766, 20.464], [3.62, 0.077, 24.67], [5.056, 6.513, 18.383], [10.009, 0.033, 20.957], [2.093, 7.321, 21.136], [8.823, 1.828, 22.697], [7.203, 1.213, 17.377], [0.855, 5.326, 22.896], [4.984, 0.078, 23.192], [9.91, 1.864, 20.119], [4.91, 0.179, 21.01], [3.052, 8.456, 16.646], [1.478, 2.229, 20.038], [3.569, 8.832, 22.709], [4.84, 7.538, 21.024], [4.595, 3.18, 15.161], [2.281, 10.18, 20.808], [7.611, 4.776, 14.279], [6.098, 8.829, 22.896], [4.987, 3.577, 23.189], [10.066, 6.925, 17.725], [7.875, 1.818, 19.935], [6.1, 1.826, 22.903], [10.215, 4.87, 14.501], [10.242, 7.078, 23.178], [4.023, 10.085, 17.474], [8.873, 7.081, 24.647], [6.43, 0.076, 24.714], [7.575, 8.829, 24.281], [8.826, 5.33, 22.694], [8.498, 5.335, 20.584], [1.176, 3.578, 24.716], [8.872, 0.081, 24.658], [3.572, 1.825, 22.709], [2.731, 3.746, 12.093], [8.979, 3.495, 13.268], [3.644, 8.642, 19.055], [7.578, 1.827, 24.285], [10.238, 0.081, 23.182], [3.62, 3.574, 24.665], [2.741, 9.281, 14.69], [6.357, 0.726, 19.457], [6.1, 5.329, 22.895], [6.431, 3.582, 24.71], [1.179, 7.075, 24.71], [3.417, 0.441, 15.751], [8.871, 3.58, 24.65], [3.268, 1.64, 20.569], [3.572, 5.324, 22.709], [4.937, 4.622, 19.418], [0.854, 1.829, 22.9], [6.432, 7.08, 24.709], [9.551, 8.608, 18.566], [7.48, 5.546, 15.822], [1.024, 9.021, 12.075], [1.824, 3.286, 14.998], [3.215, 5.13, 16.414], [9.182, 8.659, 14.11], [5.678, 0.151, 12.895], [8.957, 2.401, 15.297], [4.468, 8.604, 14.078], [1.284, 7.096, 18.771], [8.801, 1.235, 16.615], [9.886, 1.583, 18.04], [5.84, 9.553, 18.012], [1.4, 5.03, 15.036], [5.051, 3.699, 17.724], [7.649, 7.126, 19.977], [2.969, 5.234, 19.292], [7.149, 8.613, 13.798], [5.662, 5.579, 15.945], [8.622, 7.01, 16.045], [7.526, 2.188, 12.815], [9.997, 3.792, 20.99], [4.929, 2.653, 12.621], [9.753, 5.41, 18.951], [1.13, 5.481, 20.311], [3.134, 8.641, 20.832], [3.234, 1.959, 14.113]]}, "structure_after_r2SCAN": {"cell_angstrom": [10.5, 10.5, 30.0], "elements": "O O Si O Si O Si O O O O Si O Si O O Si O O O O O O Si O O O O Si O O O Si Si Si O O Si O O Si O Si O O Si Si O O Si O Si Si O Si Si O O O O O O O O O O O Si O O Si Si O O Hf Hf O O O Hf Hf O O O O Hf Hf O Hf O Hf Hf O O O O O O O Hf Hf O O O O O O O O O Hf Hf O O O Hf Hf O O Hf O Hf O O O O Hf O Hf Hf O Hf Hf O O O O O Hf O Hf O O O Mo Lu O O Lu O O O O Mo O O Mo O O O O O O O O O O Lu Mo Lu", "tags": "00001100111011010101000000110000100001011011001110101111010001100100101011122122111212212221211121221111211112211212122221222111222112221212122111111111111111111111111111", "positions_angstrom": [[2.664, 7.051, 7.501], [5.564, 3.476, 7.972], [6.219, 0.589, 7.002], [2.446, 10.055, 8.912], [5.31, 6.819, 10.943], [6.191, 1.458, 10.6], [6.163, 3.412, 6.472], [1.375, 8.033, 5.468], [9.589, 10.235, 12.397], [6.65, 6.546, 10.075], [9.928, 7.49, 12.405], [8.824, 4.387, 7.29], [5.446, 8.185, 11.768], [4.315, 4.03, 11.787], [7.292, 1.156, 8.114], [0.701, 5.418, 11.181], [5.41, 6.345, 5.978], [4.086, 7.013, 9.889], [6.736, 7.254, 5.669], [9.232, 6.822, 9.956], [0.376, 8.959, 7.719], [8.032, 5.595, 7.97], [9.531, 3.603, 8.53], [0.558, 3.048, 8.552], [3.46, 4.846, 8.55], [6.916, 9.828, 6.268], [4.916, 5.53, 11.94], [8.853, 1.624, 10.356], [0.179, 8.973, 6.121], [4.008, 6.889, 5.284], [3.392, 2.081, 8.572], [5.607, 4.732, 5.654], [1.144, 3.891, 11.449], [7.649, 8.38, 6.46], [3.836, 6.4, 8.428], [9.908, 4.815, 6.149], [5.872, 1.86, 6.005], [9.288, 0.112, 10.86], [5.21, 6.528, 7.577], [1.417, 8.08, 10.228], [4.422, 4.714, 16.179], [7.77, 8.082, 8.07], [5.683, 9.054, 13.131], [8.772, 5.061, 11.907], [9.162, 8.438, 5.822], [3.307, 0.58, 7.95], [7.893, 6.788, 9.053], [0.17, 10.201, 10.118], [0.228, 3.125, 12.537], [0.934, 4.253, 6.044], [0.782, 6.535, 16.462], [4.21, 3.451, 8.836], [7.456, 0.983, 9.715], [2.362, 0.305, 13.097], [1.102, 9.193, 9.145], [6.123, 1.63, 12.232], [0.987, 2.714, 5.422], [4.68, 3.551, 10.336], [1.383, 4.032, 7.573], [1.86, 5.415, 5.41], [4.829, 0.07, 7.698], [1.178, 3.067, 10.043], [7.917, 9.961, 10.213], [2.594, 0.757, 6.495], [7.766, 3.491, 6.49], [8.995, 10.375, 15.835], [0.278, 0.039, 5.614], [2.464, 6.873, 5.881], [0.892, 8.807, 14.229], [0.528, 1.597, 7.804], [9.772, 6.233, 11.384], [1.073, 1.298, 6.274], [6.371, 5.142, 20.076], [4.052, 3.795, 20.785], [5.475, 8.531, 19.428], [1.818, 9.383, 24.246], [0.347, 9.386, 22.852], [6.788, 10.16, 20.059], [8.318, 9.394, 22.645], [1.82, 2.381, 24.245], [2.569, 7.096, 17.647], [9.539, 7.514, 21.041], [1.986, 6.026, 13.774], [0.672, 0.634, 24.667], [7.858, 4.75, 16.834], [1.819, 5.879, 24.243], [9.735, 4.132, 23.13], [3.765, 1.669, 18.704], [7.072, 5.885, 24.23], [3.117, 7.632, 24.616], [4.482, 7.634, 23.14], [8.585, 9.284, 20.405], [3.115, 0.632, 24.621], [4.666, 7.023, 18.376], [9.533, 0.568, 20.909], [1.612, 7.898, 21.064], [8.318, 2.384, 22.648], [6.98, 1.478, 17.272], [0.35, 5.882, 22.847], [4.479, 0.633, 23.143], [9.508, 2.38, 20.058], [4.43, 0.693, 20.952], [2.758, 8.88, 16.622], [1.058, 2.792, 19.991], [3.064, 9.387, 22.66], [4.339, 8.078, 21.004], [4.371, 3.615, 15.058], [1.79, 10.762, 20.78], [7.406, 4.9, 14.132], [5.594, 9.385, 22.847], [4.483, 4.132, 23.14], [9.724, 7.392, 17.645], [7.479, 2.372, 19.774], [5.596, 2.382, 22.853], [9.987, 5.06, 14.498], [9.737, 7.634, 23.129], [3.571, 10.591, 17.476], [8.369, 7.637, 24.598], [5.926, 0.631, 24.665], [7.071, 9.385, 24.232], [8.322, 5.886, 22.645], [8.065, 5.878, 20.545], [0.672, 4.134, 24.667], [8.367, 0.636, 24.608], [3.068, 2.38, 22.659], [2.703, 3.836, 12.106], [8.897, 3.628, 13.242], [3.182, 9.174, 19.041], [7.073, 2.382, 24.236], [9.734, 0.636, 23.133], [3.116, 4.129, 24.616], [2.675, 9.571, 14.616], [5.964, 1.274, 19.312], [5.596, 5.885, 22.846], [5.927, 4.137, 24.661], [0.674, 7.631, 24.661], [3.21, 0.803, 15.657], [8.366, 4.135, 24.601], [2.854, 2.189, 20.509], [3.068, 5.88, 22.66], [4.554, 5.113, 19.33], [0.35, 2.385, 22.851], [5.928, 7.635, 24.66], [9.074, 9.021, 18.522], [7.361, 5.798, 15.615], [0.996, 9.114, 12.044], [1.637, 3.559, 15.134], [3.052, 5.605, 16.314], [9.116, 8.804, 14.076], [5.711, 0.195, 12.853], [8.829, 2.597, 15.267], [4.361, 8.772, 14.032], [0.914, 7.604, 18.676], [8.606, 1.439, 16.575], [9.622, 1.855, 18.024], [5.367, 10.064, 17.971], [1.168, 5.281, 15.049], [4.8, 4.152, 17.663], [7.14, 7.681, 20.096], [2.563, 5.706, 19.225], [7.061, 8.616, 13.806], [5.563, 5.936, 15.871], [8.506, 7.28, 15.869], [7.477, 2.286, 12.783], [9.543, 4.329, 20.945], [4.883, 2.703, 12.63], [9.31, 5.962, 18.904], [0.722, 6.022, 20.264], [2.655, 9.229, 20.79], [3.019, 2.292, 14.055]]}, "run_times": ["melt and quench of 2 cells with the learned potential PET-MAD, 64 runs (170 atoms): 2,502 to 6,261 s each on 4 vCPUs (AMD EPYC, Intel Xeon).", "r²SCAN relaxation, 128 runs (170 atoms): 121 to 1,230 s each on 16 vCPUs (AMD EPYC, Intel Xeon).", "HSE06 single point, 4 runs (170 atoms): 420 to 879 s each on 16 vCPUs (AMD EPYC)."]}